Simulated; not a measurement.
{"formula": "Pd4InAl3", "space_group": "R3", "property": "optical response and colour of a metal", "method": {"name": "r²SCAN", "program": "dft", "known_error": "In our tests on 21 metals, its reflectance near 633 nm missed the measured one by 4 percentage points in the median, but by 19 to 28 in copper, TiN and AuAl₂, and in an earlier test by 38 in VN."}, "notes": ["The spectrum is that of independent particles, without local fields or spin–orbit coupling. The free electrons' damping isn't calculated, but taken as 0.1 eV. The transitions between bands are smeared by 0.1 eV, and their lifetimes, which would smooth peaks and dips, are left out.", "A reflectance is a flat surface's at normal incidence, and the colour is that of its mirror reflection in daylight. They and ε are means over polarisations. The film is free-standing and has that mean ε, and the sunlight is AM1.5G. The sphere is far smaller than the wavelength, and a value for a range is a mean over photon energy. The dip is the lowest clear local minimum from 390 to 750 nm, and its place is only rough.", "The lowest plasmon is taken as the first energy at which ε₁ rises through zero with an ε₂ under 2, or under 5 if that zero is sharp. The strongest peak of energy loss can lie far higher. Over 8 eV ε₁ often grazes zero, so the plasmon can be many eV wide, and another zero could have counted. Its energy hasn't been tested against measurement."], "structure": {"cell": {"a": 6.976, "c": 8.721}, "sites": [["Pd", "3a", 0, 0, 0], ["Pd", "9b", 0.0187, 0.7596, 0.4573], ["In", "3a", 0, 0, 0.6918], ["Al", "9b", 0.1082, 0.3987, 0.8972]], "relaxed_in": "r²SCAN", "starting_structure": "a calculated one from the Open Quantum Materials Database"}, "values": {"unscreened_plasma_energy_of_free_electrons_eV": 4.46, "polarisation_of_plasmon_and_onset": "none, as they are those of the mean ε", "lowest_plasmon_eV": 16.83, "interband_onset_eV": null, "reflectance_percent": {"450 nm": 51, "550 nm": 47, "633 nm": 56, "650 nm": 56}, "permittivity_at_633_nm": {"ε1": -3.6, "ε2": 17}, "dip_in_reflectance": {"wavelength_nm": 550, "reflectance_percent": 47}, "interband_ε2": {"0.5 eV": 20, "0.75 eV": 57, "1 eV": 34, "1.25 eV": 28, "1.5 eV": 26, "2 eV": 16, "3 eV": 13, "5 eV": 6.3}, "plasmonic_quality_−ε1/ε2_at_633_nm": 0.21, "colour_CIELAB": {"L*": 76, "a*": 5, "b*": -1, "C*": 5}, "sunlight_absorbed_by_an_opaque_piece_percent": 42, "daylight_through_a_10_nm_film_percent": 29, "width_of_hyperbolic_range_eV": 0.0, "absorption_of_a_small_sphere_in_water_um2_per_um3": {"400 to 700 nm": 17, "700 to 1350 nm": 5.3}, "mean_interband_ε2_from_800_to_2500_nm": 34}, "ground_state": {"method": "r²SCAN", "program": "dft", "energy_above_hull_meV_per_atom": 44, "magnetic_order": "none"}, "notes_on_the_results": {"notes": ["The mean ε₁ first rises through zero at 0.61 eV, but with an ε₂ of 39 that is too damped to count as a plasmon. The lowest zero that is sharp, or has little loss, is the plasmon at 16.83 eV.", "Up to 8 eV, the mean ε₂ of the transitions between bands has a local peak of 58 at 0.8 eV. It is already over 1 at 0.3 eV, the lowest energy that is looked at, so no onset is given. A clear window, in which it stays under 1 just above the plasmon, is looked for only where the plasmon lies under 5 eV.", "The absorption of a small sphere of it in water has no strong, clear peak between 0.5 and 5 eV, but rises to 75 μm² per μm³ by 5 eV. The sphere's plasmon needs ε₁ near −3.5 and a small ε₂.", "From 6.80 eV to 7.12 eV, ε₁ is negative for one polarisation and positive for another, and that is the widest of several such stretches. But to count as hyperbolic it has to be larger in size than ε₂ in both, and no such range is 0.05 eV wide. Within that stretch it comes nearest at 6.88 eV, where ε is −0.13 + 4.9i across c and 0.04 + 4.9i along c."]}, "run_times": {"this_property": ["r²SCAN single point with independent-particle optics (8 atoms, 500 k-points, 107 bands, k·p interpolation between the k-points): 85 s on 4 vCPUs (AMD EPYC)."]}}